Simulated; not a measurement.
{"property": "capture of carriers at a defect's level", "host": "diamond", "formula": "C", "space_group": "Fd-3m", "defect": "Co on a site of C", "symbol": "Co_C", "level": "(-1/-2)", "series": ["Capture at the levels of Co_C in diamond", "Capture at the (-1/-2) level of Co_C in diamond, alone and with a neighbouring defect", "Capture at the (-1/-2) level of defects on a site of C in diamond", "Capture at the (-1/-2) level of Co on a group-IV site, in several hosts"], "method": "Every value is calculated by DFT, and not measured, in our plane-wave PAW DFT code. Each is under its method's name: the screened hybrid HSE06; DD-r²SCAN, which is r²SCAN with a share of 1/ε∞ = 0.173 of unscreened exact exchange; the middle-range hybrid HISS; or plain r²SCAN, whose gap is too narrow. The cell has 216 sites, on r²SCAN's lattice, with a shifted 2×2×2 k-mesh and smooth cutoffs centred on 390 eV (HSE06 and HISS) and 510 eV (DD-r²SCAN and r²SCAN). Each charge's start came from a search of many sites, shapes and spins in r²SCAN and HSE06. HSE06 relaxed those starts. To find two states that a downhill path joins, one charge's structure is then given the other charge and relaxed. Each method relaxed both states at those spins, and followed each along the line through the minima, with closed shells kept unpolarised. Lower electronic states were searched for at both minima's structures, and not at the other points. The points take a looser SCF tolerance than the default, which moved a test's energy by under 0.2 meV. Where the carrier leaves its orbital on the defect, the difference of the two curves is extended as a straight line. Levels have Kumagai and Oba's correction (Phys. Rev. B 89, 195205), and count from that method's own band edges. Cross-sections follow Alkauskas, Yan and Van de Walle (Phys. Rev. B 90, 075202), on each method's anharmonic curves. All take HSE06's electron–phonon coupling with the bands within 26 meV of the edge, uncorrected for the cell's charge, and a point charge's Sommerfeld factor at HSE06's harmonic mean mass. That analysis is by our own code. There is no spin–orbit coupling, dispersion term, vibrational entropy or narrowing of the gap by vibrations.", "lab_check": {"result": "This kind missed most of the marks that were set before it was compared with measurements. Only its levels passed. The figures are HSE06's, mostly for Si, Ge and GaN, and no gate oxide or silicon nitride was checked.", "levels": "Passed in HSE06 and DD-r²SCAN, and missed in the other two. 55 of 57 were found, and missed by 0.13 eV on average (10% of the gap), and by up to 0.67. DD-r²SCAN's missed by 0.13, HISS's by 0.18 and r²SCAN's by 0.28. Differences within a host missed by 0.14 eV, which is 90% of their mean size, though those over 0.2 eV had the right sign in 93% of pairs. The only three in oxides (Ga₂O₃ and ZnO) were all about 0.4 eV too shallow (34 to 71% of their depth). HSE06's gaps of GaN and AlN are 8% too narrow, and the other hybrids' 5 to 16% too wide. Oxides' gaps may be further off.", "relaxation_energies": "Missed. 20 were too large by 0.17 eV on average (53% of the measured mean), as an offset and not a factor, and the other hybrids' were larger still. In GaN about 0.07 eV of that comes from how the measured ones are defined. Changes within a host were good to 28%, and those over 0.1 eV had the right sign in 96% of pairs. Ten phonon energies were 37% too low, largely as they leave out the ions beyond the cell.", "light": "Missed. All 16 energies were too low, by 0.45 eV on average (17%; DD-r²SCAN's missed by 12% and HISS's by 11%) and by up to 1.3 in ZnO, though changes over 0.2 eV within a host all had the right sign. Ten widths in GaN were within 11% on average, but their order was unreliable.", "cross_sections": "Missed badly. 30 of 44 got a value. The 16 that release under three times their relaxation energy were off by a median factor of 10, and by up to 10⁵. The other 14 were off by a median factor of about 6,000, and by up to 10¹⁰ or more, nearly all too low, as were all 7 at attractive centres.", "barriers": "Missed. The cross-sections' own had a value for only 11, which missed by 0.02 eV on average, or as much as their size. Of the 16 classical barriers on the curves, 8 were under 0.1 eV, and the rest were 0.12 to 2.3 eV. So a high barrier or a small cross-section here doesn't show that the real capture is slow."}, "known_error": "A random sample, of 69 levels of 25 defects, was repeated in HSE06 in a cell about twice as large, at one k-point. In gaps over 2 eV the levels moved by 0.3% of the gap on average, the relaxation energies by 1.5% of their mean and the barriers by 5% of theirs. In narrower gaps those were 1.3%, 7% and 27%, the last mostly in a few cases. Cross-sections typically moved under twofold, but at worst by over 10⁵ (in Ge). By the later, fuller set of those repeats, about one in nine distances between the minima, and one in seven Huang–Rhys factors, moved by 10% or more. Searching 26 crossings in all coordinates changed their barriers by about 20% of their mean, and lowered 5 by over 0.1 eV. In a small cell, VASP's HSE06 repeated 172 sums of the two relaxation energies to 0.3% of their mean in the wider gaps, and to 0.5% in the narrower. In one more it ended in another electronic state, and was 55% higher. A barrier that rests on an extended curve is rough. Searching 47 defects again, with three times the random moves, found a state that was over 0.1 eV lower at 5 of their 154 stable charges (3%), all in oxides.", "definitions": "Q is the mass-weighted distance along the straight line from the higher charge's minimum (x = 0) to the lower's (x = 1). A charge's relaxation energy is its energy at the other's structure above its own minimum. Its phonon energy is from the cell's curvature along Q about that minimum, and its Huang–Rhys factor counts the phonons in its relaxation. A barrier on the curves is the least classical energy at which the two states meet, with the carrier at its band's edge. Tunnelling or a crossing off the line can make a real activation energy far lower, and a repulsive centre's field adds to it. Marcus's is (released − λ)²/4λ, for the mean relaxation energy λ, where the two are within twofold. A capture is inverted if it releases more than the final charge's relaxation energy. Light's energies are vertical ones, between the level and that band's edge. They're given where they lie in the gap and both charges keep the carrier on the defect, and don't show that it glows. A width is at half height, for a Gaussian. It takes one vibration along the line for all those in the cell, and so is narrower than they would give wherever soft and stiff ones both take part. A cross-section is for direct capture by many phonons alone, into one final structure, and is the coefficient over √(3kT/m), with the density-of-states mass. It leaves out capture through excited or hydrogen-like states, other vibrations, Auger capture and light, so a real one can be far larger. The carrier is taken to be in its band, though many oxides trap holes by themselves. A host's atom between the sites, with an empty site beside it, has sometimes just swung aside by about 1 Å, with its bonds whole. A small v is a vacancy.", "notes_with_values_in_HSE06_unless_they_name_another_method": ["Some of these results are doubtful; see the notes after them."], "band_gap_eV": {"HSE06": 5.29, "DD-r²SCAN": 5.59, "HISS": 6.02, "r²SCAN": 4.36}, "level_above_valence_band_eV": {"HSE06": 4.51, "DD-r²SCAN": 4.6, "HISS": 4.81, "r²SCAN": 4.15}, "distance_between_the_minima_u½Å": {"HSE06": 0.8, "DD-r²SCAN": 0.77, "HISS": 0.8, "r²SCAN": 0.76}, "longest_move_of_an_atom_Å": {"HSE06": 0.1, "DD-r²SCAN": 0.1, "HISS": 0.1, "r²SCAN": 0.09}, "states": [{"charge": -1, "net_spin_μB": 2, "structure_in_HSE06": "One Co lies on a 4-fold site of C, with 4 C at 1.75 to 1.76 Å.", "relaxation_energy_eV": {"HSE06": 0.22, "DD-r²SCAN": 0.22, "HISS": 0.24, "r²SCAN": 0.18}, "phonon_energy_meV": {"HSE06": 54, "DD-r²SCAN": 56, "HISS": 57, "r²SCAN": 53}, "Huang_Rhys_factor": {"HSE06": 4.1, "DD-r²SCAN": 3.9, "HISS": 4.2, "r²SCAN": 3.4}}, {"charge": -2, "net_spin_μB": 3, "structure_in_HSE06": "One Co lies on a 4-fold site of C, with 4 C at 1.78 Å.", "relaxation_energy_eV": {"HSE06": 0.23, "DD-r²SCAN": 0.23, "HISS": 0.25, "r²SCAN": 0.19}, "phonon_energy_meV": {"HSE06": 55, "DD-r²SCAN": 57, "HISS": 58, "r²SCAN": 53}, "Huang_Rhys_factor": {"HSE06": 4.2, "DD-r²SCAN": 4.0, "HISS": 4.4, "r²SCAN": 3.6}}], "electron_capture": {"reaction": "Co_C(-1) + e⁻ → Co_C(-2)", "centre": "repulsive", "energy_released_eV": {"HSE06": 0.79, "DD-r²SCAN": 0.98, "HISS": 1.21, "r²SCAN": 0.21}, "barrier_on_the_curves_eV": {"r²SCAN": 0.0}, "Marcus's_barrier_eV": {"HSE06": 0.34, "DD-r²SCAN": 0.65, "HISS": 0.94, "r²SCAN": 0.0}, "emitted_light_eV": {"HSE06": 0.55, "DD-r²SCAN": 0.76, "HISS": 0.96}, "its_width_at_0_K_eV": {"HSE06": 0.27, "DD-r²SCAN": 0.27, "HISS": 0.29}, "absorbed_light_that_frees_the_carrier_eV": {"HSE06": 1.01, "DD-r²SCAN": 1.2, "HISS": 1.45, "r²SCAN": 0.39}, "doubts_on_the_cross_section": "In HSE06 the capture releases over three times its relaxation energy, where one vibration gives far too little, and other routes usually take over.", "direct_multiphonon_cross_section_at_300_K_cm²": {"HSE06": 3.1e-21, "DD-r²SCAN": 5.9e-23, "HISS": 1.6e-24}, "its_range_among_the_hybrids_in_decades": 3.3, "in_HSE06": {"coupling_eV_per_u½Å": 0.052, "coupling_taken_at": "Co_C(-1)", "Sommerfeld_factor_at_300_K": 0.00065, "coefficient_at_300_K_cm³_per_s": 5.1e-14, "cross_section_cm²": {"150 K": 1.6e-22, "450 K": 2e-20}, "its_activation_energy_near_300_K_eV": 0.12}}, "hole_capture": {"reaction": "Co_C(-2) + h⁺ → Co_C(-1)", "centre": "attractive", "energy_released_eV": {"HSE06": 4.51, "DD-r²SCAN": 4.6, "HISS": 4.81, "r²SCAN": 4.15}, "barrier_rests_on_an_extended_curve_in": "HSE06, DD-r²SCAN and HISS", "barrier_on_the_curves_eV": {"HSE06": "over 2.5", "DD-r²SCAN": "over 2.5", "HISS": "over 2.5", "r²SCAN": "not found, as the level stops moving"}, "Marcus's_barrier_eV": {"HSE06": "over 2.5", "DD-r²SCAN": "over 2.5", "HISS": "over 2.5", "r²SCAN": "over 2.5"}, "emitted_light_eV": {"HSE06": 4.29, "DD-r²SCAN": 4.38, "HISS": 4.57, "r²SCAN": 3.97}, "its_width_at_0_K_eV": {"HSE06": 0.25, "DD-r²SCAN": 0.25, "HISS": 0.27}, "absorbed_light_that_frees_the_carrier_eV": {"HSE06": 4.74, "DD-r²SCAN": 4.83, "HISS": 5.06, "r²SCAN": 4.34}, "doubts_on_the_cross_section": "In HSE06 the capture releases over three times its relaxation energy, where one vibration gives far too little, and other routes usually take over. An attractive centre often captures much faster through its hydrogen-like states.", "direct_multiphonon_cross_section_at_300_K_cm²": {"HSE06": "under 1e-24", "DD-r²SCAN": "under 1e-24", "HISS": "under 1e-24"}, "in_HSE06": {"coupling_eV_per_u½Å": 0.018, "coupling_taken_at": "Co_C(-1)", "Sommerfeld_factor_at_300_K": 32.0}}, "agreement_between_methods": {"the_level_lies": {"in the gap's upper half": "HSE06, DD-r²SCAN, HISS and r²SCAN"}, "the_lower_barrier_on_the_curves_is": {"the electron's": "HSE06, DD-r²SCAN and HISS"}, "the_electron's_capture_is": {"inverted": "HSE06, DD-r²SCAN, HISS and r²SCAN"}, "the_hole's_capture_is": {"inverted": "HSE06, DD-r²SCAN, HISS and r²SCAN"}, "range_of_λ_among_the_hybrids_as_percent_of_its_mean": 11}, "atoms_in_HSE06": {"orbital_that_takes_the_carrier": "By Löwdin's projections at x = 0.5 and one k-point, which can make like atoms differ, it has 38% on Co1 (mostly d) and 29% on C1 (mostly p), and 2% on the half of the atoms that is furthest from the defect.", "bonds_and_near_distances_that_change_most_Å_from_-1_to_-2": ["C5–C2 1.518 → 1.492", "C6–C3 1.518 → 1.492", "C7–C4 1.518 → 1.492", "C1–Co1 1.752 → 1.777", "C8–C1 1.515 → 1.492", "C9–C1 1.515 → 1.492"], "columns": "atom | place at x = 0, in Å from the defect's middle | move to x = 1, in Å | moments at x = 0 and 1, in μB", "nearest_atoms": ["Co1 | 0.00 0.00 0.00 | 0.04 -0.04 -0.04 | 1.25 1.94", "C1 | 1.01 -1.01 -1.01 | 0.06 -0.06 -0.06 | -0.02 0.10", "C2 | 1.10 0.97 0.97 | -0.03 0.01 0.01 | 0.11 0.10", "C3 | -0.97 0.97 -1.10 | -0.01 0.01 0.03 | 0.11 0.10", "C4 | -0.97 -1.10 0.97 | -0.01 0.03 0.01 | 0.11 0.10", "C5 | 0.07 1.76 1.76 | 0.00 0.01 0.01 | 0.01 0.02", "C6 | -1.76 1.76 -0.07 | -0.01 0.01 0.00 | 0.01 0.02", "C7 | -1.76 -0.07 1.76 | -0.01 0.00 0.01 | 0.01 0.02", "C8 | 0.05 -1.84 -1.84 | 0.02 -0.01 -0.01 | 0.01 0.02", "C9 | 1.84 -1.84 -0.05 | 0.01 -0.01 -0.02 | 0.01 0.02"]}, "curves_in_HSE06": {"columns": "x | Q in u½Å | the cell's energy in eV above its own minimum, of Co_C(-1) | of Co_C(-2). Brackets mark a point that the curve leaves out, as one charge's electrons are changing their state there or before it, and a dash one that wasn't obtained.", "points": ["-3.44 | -2.75 | 2.576 | 4.029", "-2.49 | -1.99 | 1.390 | 2.628", "-1.62 | -1.30 | 0.598 | 1.535", "-0.79 | -0.63 | 0.141 | 0.728", "0.00 | 0.00 | 0.000 | 0.232", "0.25 | 0.20 | 0.014 | 0.131", "0.50 | 0.40 | 0.056 | 0.058", "0.75 | 0.60 | 0.126 | 0.015", "1.00 | 0.80 | 0.224 | 0.000", "1.78 | 1.42 | (0.346) | 0.141", "2.60 | 2.07 | – | 0.601", "3.43 | 2.74 | – | 1.400", "4.31 | 3.44 | – | 2.600"]}, "host_crystal": {"primitive_cell_Å": ["0.0000 1.7799 -1.7799", "-1.7799 -1.7799 0.0000", "0.0000 1.7799 1.7799"], "supercell_matrix": [[-3, 0, 3], [-3, 0, -3], [-3, -6, -3]], "nearest_image_Å": 10.7, "means_over_directions_in_r²SCAN": {"optical_permittivity": 5.78, "static_permittivity": 5.78}, "masses_of_one_band_and_valley_in_HSE06": {"electron": {"density_of_states": 0.48, "harmonic_mean": 0.37}, "hole": {"density_of_states": 0.61, "harmonic_mean": 0.33}}}, "notes_on_the_results": {"notes_with_values_in_HSE06_unless_they_name_another_method": ["In r²SCAN the level stops moving along the line before it reaches the valence band. An excited state, which an extended curve may follow, or other motions could still take it there, so this doesn't show that holes are captured slowly.", "In r²SCAN the carrier changes its orbital on the defect between the minima. The curves keep to one orbital, so barriers beyond that change are less sure."]}, "run_times": ["HSE06 relaxation and search for lower electronic states in our DFT code, 3 runs (216 atoms): 25 to 44 s each on one H100.", "HSE06 in our DFT code: both charges' relaxations, the points of both curves, and the searches for lower electronic states (216 atoms): 259 s on one H100.", "HSE06 relaxation of the perfect supercell, and band edges in the primitive cell, in our DFT code (216 atoms): 9 s on one H200.", "HSE06 electron–phonon couplings with the band edges in our DFT code (216 atoms): 144 s on one H100.", "DD-r²SCAN in our DFT code: both charges' relaxations, the points of both curves, and the searches for lower electronic states (216 atoms): 645 s on one H100.", "DD-r²SCAN relaxation of the perfect supercell, and band edges in the primitive cell, in our DFT code (216 atoms): 16 s on one H200.", "HISS in our DFT code: both charges' relaxations, the points of both curves, and the searches for lower electronic states (216 atoms): 371 s on one H100.", "HISS relaxation of the perfect supercell, and band edges in the primitive cell, in our DFT code (216 atoms): 27 s on one H200.", "r²SCAN in our DFT code: both charges' relaxations, the points of both curves, and the searches for lower electronic states (216 atoms): 1,812 s on 32 vCPUs (AMD EPYC 9755).", "r²SCAN relaxation of the perfect supercell, and band edges in the primitive cell, in our DFT code (216 atoms): 22 s on 32 vCPUs (AMD EPYC)."]}